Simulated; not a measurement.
{"series": "CHCCHCCF2* → CCCHCCF2* + H*, on the clean faces of conductors", "what_changes": "the face", "about": "These values are gathered from the members' own records, and the series may have further members that aren't given here. A pair of members is compared in the methods that have both. The methods disagree on it if two put it in opposite orders, each by more than any stated margin, and it's otherwise too close to tell if one is within that margin. Signs are counted likewise. A percentage is null where the mean size is within the margin. Agreement between methods doesn't show that they're right.", "quantities": [{"quantity": "the reaction's energy, in eV", "methods_and_checks": ["Plane-wave PAW DFT. rev-vdW-DF2 made the structures and vibrations, from starts that learned potentials proposed, and r²SCAN+rVV10, optB88-vdW and RPBE are single points on those structures. optB88-vdW is close kin to rev-vdW-DF2, so their agreement shows little, and RPBE has no dispersion, so it binds large fragments too weakly. A star marks what is adsorbed. Each fragment is alone in its cell on a clean face, where a film that grows is crowded and rough. Energies are electronic, with no zero-point energy unless they say so. Against 9 binding energies of H, O and small molecules on Ru, Rh and Ir, derived from measurements, the mean absolute error was 0.33 eV (29% of the mean size) in rev-vdW-DF2, 0.49 (43%) in r²SCAN+rVV10, 0.33 (29%) in optB88-vdW and 0.29 (25%) in RPBE. In rev-vdW-DF2, all of them were too strong. RPBE's error is mostly that of NH₃ and two alkanes, which it binds too weakly or not at all. In rev-vdW-DF2, 7 differences between them of over 0.2 eV (0.61 on average) were 25% off, and 100% had the right sign. So rev-vdW-DF2 missed our pass mark (0.2 eV and 25%, with differences under 50% off and 85% right in sign). Trends between faces are barely tested. No measured case had a halogen, a precursor or a large ligand, or was on Mo or a compound."], "members": [{"member": "θ-CuAl₂(001)", "rev-vdW-DF2": 0.49, "r²SCAN+rVV10": 0.47, "optB88-vdW": 0.46, "RPBE": 0.89}, {"member": "θ-CuAl₂(101)", "rev-vdW-DF2": 0.2, "r²SCAN+rVV10": 0.09, "optB88-vdW": 0.25, "RPBE": 0.2}], "agreement": {"margin": 0.05, "all methods but RPBE": {"on_each_member's_sign": {"agree": 2, "disagree": 0}, "on_each_pair's_order": {"agree": 1, "disagree": 0}}, "all methods": {"on_each_member's_sign": {"agree": 2, "disagree": 0}, "on_each_pair's_order": {"agree": 1, "disagree": 0}}, "r²SCAN+rVV10 against rev-vdW-DF2": {"on_each_member's_sign": {"agree": 2, "disagree": 0}, "on_each_pair's_order": {"agree": 1, "disagree": 0}, "mean_difference": -0.065, "mean_absolute_difference_as_percent_of_the_mean_size": 18.8, "mean_absolute_difference_in_changes_between_members_as_percent_of_their_mean_size": 31.0}, "optB88-vdW against rev-vdW-DF2": {"on_each_member's_sign": {"agree": 2, "disagree": 0}, "on_each_pair's_order": {"agree": 1, "disagree": 0}, "mean_difference": 0.01, "mean_absolute_difference_as_percent_of_the_mean_size": 11.6, "mean_absolute_difference_in_changes_between_members_as_percent_of_their_mean_size": 27.6}, "RPBE against rev-vdW-DF2": {"on_each_member's_sign": {"agree": 2, "disagree": 0}, "on_each_pair's_order": {"agree": 1, "disagree": 0}, "mean_difference": 0.2, "mean_absolute_difference_as_percent_of_the_mean_size": 58.0, "mean_absolute_difference_in_changes_between_members_as_percent_of_their_mean_size": 137.9}}}, {"quantity": "the barrier, as the rise from the reactants to the highest of them, the top and the products, in eV", "methods_and_checks": ["Plane-wave PAW DFT. rev-vdW-DF2 made the structures and vibrations, from starts that learned potentials proposed, and r²SCAN+rVV10, optB88-vdW and RPBE are single points on those structures. optB88-vdW is close kin to rev-vdW-DF2, so their agreement shows little, and RPBE has no dispersion, so it binds large fragments too weakly. A star marks what is adsorbed. Each fragment is alone in its cell on a clean face, where a film that grows is crowded and rough. Energies are electronic, with no zero-point energy unless they say so. Against 15 barriers of small molecules on Ru, Rh, Ir and NiAl, derived from measurements (three are those of functionals that match molecular beams, one of them RPBE), the mean absolute error was 0.41 eV (46% of the mean size) in rev-vdW-DF2, 0.50 (55%) in r²SCAN+rVV10, 0.35 (39%) in optB88-vdW and 0.16 (18%) in RPBE. On average rev-vdW-DF2 put the 7 from the gas 0.56 eV (77%) too low, the 5 splittings on the surface 0.29 eV (31%) too low and the 3 recombinations 0.28 eV (22%) too high. In rev-vdW-DF2, 29 differences between them of over 0.2 eV (0.87 on average) were 58% off, and 86% had the right sign. So rev-vdW-DF2 missed our pass mark (0.2 eV and 25%, with differences under 50% off and 85% right in sign). RPBE met it. Trends between faces are barely tested. No measured case had a halogen, a precursor or a large ligand, or was on Mo or a silicide."], "members": [{"member": "θ-CuAl₂(001)", "rev-vdW-DF2": 1.42, "r²SCAN+rVV10": 1.4, "optB88-vdW": 1.43, "RPBE": 1.84}, {"member": "θ-CuAl₂(101)", "note": "The top moves an atom of the slab by 0.8 Å, so it doesn't simply lie on the face as that was cut.", "rev-vdW-DF2": 1.28, "r²SCAN+rVV10": 1.18, "optB88-vdW": 1.44, "RPBE": 1.32}], "agreement": {"margin": 0.05, "all methods but RPBE": {"on_each_member's_sign": {"agree": 2, "disagree": 0}, "on_each_pair's_order": {"agree": 0, "disagree": 0, "too_close_to_tell": 1}}, "all methods": {"on_each_member's_sign": {"agree": 2, "disagree": 0}, "on_each_pair's_order": {"agree": 0, "disagree": 0, "too_close_to_tell": 1}}, "r²SCAN+rVV10 against rev-vdW-DF2": {"on_each_member's_sign": {"agree": 2, "disagree": 0}, "on_each_pair's_order": {"agree": 1, "disagree": 0}, "mean_difference": -0.06, "mean_absolute_difference_as_percent_of_the_mean_size": 4.4, "mean_absolute_difference_in_changes_between_members_as_percent_of_their_mean_size": 57.1}, "optB88-vdW against rev-vdW-DF2": {"on_each_member's_sign": {"agree": 2, "disagree": 0}, "on_each_pair's_order": {"agree": 0, "disagree": 0, "too_close_to_tell": 1}, "mean_difference": 0.085, "mean_absolute_difference_as_percent_of_the_mean_size": 6.3, "mean_absolute_difference_in_changes_between_members_as_percent_of_their_mean_size": 107.1}, "RPBE against rev-vdW-DF2": {"on_each_member's_sign": {"agree": 2, "disagree": 0}, "on_each_pair's_order": {"agree": 1, "disagree": 0}, "mean_difference": 0.23, "mean_absolute_difference_as_percent_of_the_mean_size": 17.0, "mean_absolute_difference_in_changes_between_members_as_percent_of_their_mean_size": 271.4}}}]}